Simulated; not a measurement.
{"formula": "HoMnO3", "space_group": "P6_3cm", "property": "relaxed structure and ground state", "method": {"name": "PBE0", "program": "our DFT code", "in_general": "The crystal is relaxed with density functional theory in our DFT code, a plane-wave PAW code, using PBE0, a hybrid functional with a quarter of exact exchange, with spin. DFT starts from a learned potential's guess (PET-MAD or PET-OMat) where that lies near the starting structure, and from the starting structure too where the guess goes far. A few collinear magnetic orders are tried wherever a moment survives, and the relaxation keeps the starting symmetry unless such an order lowers it. All this is at 0 K, for perfectly ordered crystals, without zero-point energy, spin–orbit coupling, a Hubbard U or long-range dispersion forces. Here r²SCAN relaxes each crystal first and searches its magnetic orders. PBE0 then relaxes it again on a coarser k-mesh, and its energy is corrected to the usual mesh by the change that r²SCAN shows between the two. In HSE06, where we tested it, that leaves an error of about 2 meV per atom in an insulator, and up to 20 in a metal. Where both functionals give a crystal no moments and a gap of over 0.15 eV, and r²SCAN shows that the coarser mesh displaces its structure, that is corrected in the same way.", "caveats": ["Holding 4f in the core can leave false steps in formation energy against La and Lu, which keep it in the valence. We haven't measured them in PBE0. A frozen 4f shell overstates the lanthanides' contraction. In our r²SCAN tests against measured cells, insulators' volumes were typically 2% too large with Pr or Nd and 1 to 2% too small with Dy to Tm, against 0.5% too large with Y, La or Lu.", "Our PAW files hold the 4f electrons of Ho in the core, as those of a trivalent ion, so its 4f moments and levels are left out unless a method treats that shell by name."]}, "notes": ["Ho is calculated as trivalent, with its 4f electrons held in the core, so their moment and levels are left out. Its PAW file is pslibrary's, regenerated by Quantum ESPRESSO 7.5's atomic code with an added f projector that was set by agreement with VASP.", "Holding 4f in the core can leave false steps in formation energy against La and Lu, which keep it in the valence. We haven't measured them in PBE0. A frozen 4f shell overstates the lanthanides' contraction. In our r²SCAN tests against measured cells, insulators' volumes were typically 2% too large with Pr or Nd and 1 to 2% too small with Dy to Tm, against 0.5% too large with Y, La or Lu."], "values": {"volume_Å3_per_atom": 12.2, "density_g_per_cm3": 7.29, "band_gap_eV": 3.42, "least_direct_gap_eV": 3.42, "magnetic_order_without_4f_moments": "ferrimagnetic", "net_spin_moment_without_4f_moments_μB_per_formula_unit": 1.33, "largest_atomic_spin_moment_without_4f_moments_μB": 3.23}, "structure": {"cell": {"a": 6.097, "c": 11.366}, "sites": [["Ho", "2a", 0, 0, 0], ["Ho", "4b", "1/3", "2/3", 0.045], ["Mn", "6c", 0.3337, 0, 0.2757], ["O", "2a", 0, 0, 0.2994], ["O", "4b", "1/3", "2/3", 0.2558], ["O", "6c", 0.3065, 0, 0.1125], ["O", "6c", 0.3597, 0, 0.4386]], "relaxed_in": "PBE0", "starting_structure": "a measured one from the Crystallography Open Database", "before_relaxation": {"space_group": "P6_3cm", "cell": {"a": 6.141, "c": 11.412}, "sites": [["Ho", "2a", 0, 0, 0], ["Ho", "4b", "1/3", "2/3", 0.0425], ["Mn", "6c", 0.3224, 0, 0.2731], ["O", "2a", 0, 0, 0.2968], ["O", "4b", "1/3", "2/3", 0.2561], ["O", "6c", 0.3054, 0, 0.1131], ["O", "6c", 0.3567, 0, 0.4405]]}}, "measured": ["Measured at an unlisted temperature: a = 6.141 Å and c = 11.412 Å (Muñoz et al., Chemistry of Materials 13, 1497, 2001; COD 4002323). The relaxed volume is 1.8% smaller. In the measured cell, the relaxed fractional coordinates put every atom within 0.08 Å of its measured place."], "notes_on_the_results": {"notes": ["Relaxed HoMnO₃: space group P6_3cm, 30 atoms in the primitive cell, 12.20 Å³ per atom, 7.29 g/cm³", "Neighbours: Ho1 and Ho2 have 7 O at 2.25 to 2.40 Å. Mn has 5 O (2 at 1.86, 2 at 2.04 and 1 at 2.05 Å) [MnO₅ trigonal bipyramid]. O1 and O2 have 3 Mn at 2.04 to 2.05 Å and 1 Ho at 2.28 to 2.40 Å. O3 and O4 have 1 Mn at 1.86 Å and 3 Ho at 2.25 to 2.30 Å. The shortest Ho–Mn distance is 3.26 Å, Mn–Mn 3.52 Å and Ho–Ho 3.52 Å.", "Formation energy: −2.910 eV per atom, from hcp Ho (space group P6_3/mmc, with weak ferrimagnetic 5d moments in PBE0), antiferromagnetic δ-Mn (space group Im-3m, not its usual form) and O₂ molecules.", "Magnetism: undecided, since the lowest states are too close to rank with confidence. One has opposed spins and no net moment, and the results here are for another, which is ferrimagnetic, with a net moment of 1.33 μB per formula unit (μ₀M = 0.255 T). That doubt is from r²SCAN's search. Spins are opposed in 2/3 of the Mn–Mn pairs at 3.52 Å. The moments within atomic spheres, whose radii are about 0.4 of each atom's shortest bond and so grow with it, are Mn 3.23 and −3.20 μB. Ho's 4f moment is left out, since its 4f electrons are held in the core. r²SCAN searched the magnetic orders from 13 collinear starts, and its best with opposed spins was then relaxed in PBE0, as were parallel spins. In PBE0 it lies 47 meV per Mn below them. In r²SCAN itself, the best order with opposed spins lies 46 meV per Mn below parallel spins. The parallel state has little or no gap there.", "r²SCAN had relaxed the crystal to 12.18 Å³ per atom.", "Band gap (PBE0): 3.42 eV, direct, at Γ. Both edges belong to the majority spin. On this structure r²SCAN's gap is 1.02 eV, and direct."], "on_the_method": {"caveats": ["Its ground state is ferrimagnetic by opposed spins, unequal in size or number, on sites that are all alike in the starting structure."]}}, "run_times": {"this_calculation": ["The learned potential PET-OMat, first guess at the structure, which DFT may not use (30 atoms): 8 s on 4 vCPUs (AMD EPYC).", "Our DFT code, r²SCAN single point, 3 runs (30 atoms, spin-polarised): from 19 s (18 k-points) to 39 s (32 k-points) on 4 vCPUs, summing to 81 s.", "Our DFT code, r²SCAN single point, 23 runs (spin-polarised): from 9 s (30 atoms, 75 k-points, light settings) to 3.5 min (60 atoms, 72 k-points) on 16 vCPUs, summing to 21 min.", "Our DFT code, r²SCAN relaxation, 4 runs (spin-polarised): from 51 s (30 atoms, 144 k-points, 5 steps) to 1.8 min (60 atoms, 45 k-points, 6 steps) on 16 vCPUs, summing to 4.9 min.", "Our DFT code, PBE0 single point, 5 runs (30 atoms, spin-polarised): from 4.1 min to 8.3 min (both of those: 18 k-points) on 16 vCPUs, summing to 32 min.", "Our DFT code, PBEsol+U single point, 4 runs (30 atoms, spin-polarised): from 24 s to 27 s (both of those: 12 k-points) on 4 vCPUs (AMD EPYC), summing to 1.7 min.", "Our DFT code, PBEsol+U search for the lowest filling of the orbitals, 2 runs (30 atoms, spin-polarised, light settings): 19 s (12 k-points) and 37 s (18 k-points) on 4 vCPUs (AMD EPYC).", "Our DFT code, PBE0 relaxation, 2 runs (30 atoms, 18 k-points, spin-polarised): 13 min (5 steps) and 18 min (4 steps) on 16 vCPUs (Intel Xeon).", "Our DFT code, r²SCAN single point with band energies, 2 runs (30 atoms, 108 k-points, spin-polarised): 27 s (bands at 5 k-points) and 69 s (bands at 51 k-points) on 16 vCPUs.", "Together these used 24 vCPU-hours."]}}